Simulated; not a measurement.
{"formula": "Ce2SbO2", "space_group": "I4/mmm", "property": "magnetic moments under pressure", "method": {"name": "r²SCAN, from cells of slightly less and more volume with the shape and atoms relaxed, at 0 K", "program": "dft", "known_error": "In our tests of r²SCAN on three strongly magnetic metals, the net moment's fall with pressure was within 12% of the measured one in two of them, but three times too small in YFe₂, and in 29 crystals whose d ln m/d ln V was 1 or more, another meta-GGA found no magnetic order in half, and typically differed by a factor of two in the rest."}, "notes": ["The values leave out spin–orbit coupling.", "The remaining notes are on the crystal's structure and ground state.", "r²SCAN leaves the 4f electron of trivalent Ce at the Fermi level, which can make an insulator a metal. A partly filled 4f shell has several states in r²SCAN, and a calculation can end in one that is up to 0.1 eV per atom above the lowest.", "Without a U, r²SCAN can turn an insulating oxide or halide with moments into a metal.", "r²SCAN can give a metal moments that are too large, or that the real one lacks, and can choose the wrong order."], "caution": "Some of these results are doubtful; see the notes after them.", "values": {"log_moment_slope_with_log_volume": null, "hydrostatic_bulk_modulus_GPa": null}, "structure": {"cell": {"a": 3.99, "c": 13.073}, "sites": [["Ce", "4e", 0, 0, 0.3431], ["Sb", "2a", 0, 0, 0], ["O", "4d", 0, 0.5, 0.25]], "relaxed_in": "r²SCAN", "starting_structure": "a calculated one from the Materials Project"}, "ground_state": {"method": "r²SCAN", "program": "dft", "energy_above_hull_meV_per_atom": 0, "magnetic_order": "ferromagnetic", "kind_of_order_is_decided_in_this_method": false}, "notes_on_the_results": {"notes": ["Under pressure the cell's shape doesn't follow smoothly, so the numbers that follow may be far off, and don't count as results. With 2% less and more volume (steps of 0.02 in ln V), and the shape and atoms relaxed, in the same magnetic order, the pressure changes by +1.12 and −1.14 GPa, which is a bulk modulus of 56.5 GPa. Each 1% of volume changes a by 0.19% and c by 0.62%. The integral of the spin density's size, which is 0.34 μB per atom, changes by −5.28% when squeezed and by +5.45% when stretched, so d ln m/d ln V is 2.68. The net moment changes by −0.142 and +0.103 μB per formula unit.", "The remaining notes are on the crystal's structure and ground state.", "The magnetic order is undecided, since an order that lay near or below parallel spins in rougher runs has no final run on this structure.", "A distortion to a lower symmetry strains the crystal by up to 1.5% and shifts atoms by up to 0.03 Å, which is averaged out in the structure that is given."]}, "run_times": {"this_property": ["r²SCAN relaxation in a fixed cell, 9 runs (10 atoms, 540 k-points, spin-polarised): from 3.3 min (3 steps) to 6.4 min (6 steps) on 16 vCPUs (AMD EPYC), summing to 41 min."]}}